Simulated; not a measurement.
{"material": "BaGeO₃/YInO₃ on BaGeO₃(001)", "family": "junctions of perovskite oxides", "design": {"substrate": "BaGeO3", "face": "001", "first": "BaGeO3", "second": "YInO3"}, "method": "PAW at 520 eV. Each layer is relaxed in r²SCAN as a strained bulk crystal. Its band edges are those of a dielectric-dependent hybrid, which is PBE0 with its share of exact exchange set once to the inverse of the layer's electronic permittivity in r²SCAN. r²SCAN adds the shifts from a finer k-mesh and from spin–orbit coupling. The potentials at the atoms of an r²SCAN superlattice line up the two layers, whose middles are held while the interfaces relax, and the barriers are the mean of its two interfaces'.", "check_against_measurements": {"summary": "The barrier for holes was compared with five measured junctions (Schafranek et al., 2011; Treske et al., 2015; Baniecki et al., 2017; Kim et al., 2019; Hoffmann et al., 2026), which are too few for a verdict. Two of the five are photoemission values that their authors think 0.3 and 0.4 eV too small, and two more junctions were left out since laboratories disagree. Its mean error was 0.58 eV in a value, more than the measured values' mean size of 0.34 eV, and 0.43 eV in a change between two junctions, which beats predicting no change (0.73 eV) only through one of the five. Two barriers calculated as 1.1 eV were measured as 0.16 and 0.30 eV, and one calculated as −0.54 eV as 0.15 eV. HSE06, which hadn't been chosen beforehand, did better on the same five, with 0.37 eV in a value and 0.16 eV in a change. The barrier for electrons did worse than predicting no change, with a mean error of 1.2 eV on six junctions, whose values were derived from valence offsets and gaps, or from tunnelling fits that their authors call underestimates (Kim et al., 2017 and 2019; Cho et al., 2021). Alloys and the gaps are unchecked.", "properties": {"barrier for holes": {"bar": "missed, with too few cases, an error in a change of 0.43 eV, against a bar of 0.35 and 0.73 for predicting no change, and an error in a value of 0.58 eV, against a bar of 0.17", "least_change_taken_as_resolved": "0.75 eV"}}, "failed": {"barrier for electrons": "an error in a change of 0.83 eV, against a bar of 0.13 and 0.27 for predicting no change"}}, "no_result": "A layer has next to no gap in r²SCAN, so it has no permittivity to set the hybrid by.", "run_times": ["r²SCAN relaxation of a strained layer in the DFT code, 4 runs (20 atoms): 23 to 87 s each on 16 vCPUs (AMD EPYC, Intel Xeon).", "r²SCAN bands and permittivity of a strained layer in the DFT code, with no result: 7 s on 16 vCPUs (AMD EPYC).", "r²SCAN bands and permittivity of a strained layer in the DFT code (20 atoms): 106 s on 16 vCPUs (Intel Xeon).", "r²SCAN relaxation of the superlattice (120 atoms): 634 s on 16 vCPUs (Intel Xeon)."]}